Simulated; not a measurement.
{"material": "amorphous SiO₂/largely crystalline HfO₂ with an oxide layer of 75% Al and 25% Y", "family": "dipole layers between amorphous silica and largely crystalline hafnia", "design": {"dopant": "Al", "codopant": "Y", "share": 25}, "added_cations_1e14_per_cm2": {"Al": 5.44, "Y": 1.81}, "method": "Learned potentials made this structure. NEP89 quenched the two films, and PET-MAD relaxed them, and then, with every mass set to 25 u, melted the middle of the stack at 5000 K, held it at 3200 K for 4.5 ps, cooled it to 1400 K in 9 ps and then to 100 K, and relaxed it. r²SCAN at 500 eV (PAW, Γ point, dipole correction) then relaxed it for up to 12 steps, towards 0.12 eV/Å. Atoms tagged 0 stayed where the potentials put them, and those tagged 2 moved as one body. The undoped stacks' and crystalline oxides' values were calculated beforehand in the DFT code, with the same PAW files. A threshold shift is the vacuum step of a blank, which is the same stack with a layer of HfO₂, less this stack's.", "check_against_measurements": "This method missed its check: for six elements, differences between mean shifts were 0.32 V off, where 0.25 was allowed and predicting no change gives 0.44. That supports a large change's direction, and not its size. The other quantities are unchecked. Measured with Al alone, in other stacks: +40 mV for each 10¹⁴/cm² (Suarez-Segovia et al., IEEE Electron Device Letters), and +0.12 V for 0.56 nm of its oxide (Zheng et al., IEEE Transactions on Electron Devices, 2022). Measured with Y alone, in other stacks: −0.14 V for 0.1 nm of its oxide, and −0.22 V for 0.7 nm (Zheng et al., IEEE Transactions on Electron Devices, 2022).", "limits": "There is no silicon channel, gate metal or fixed charge, and the layer was put at the interface by hand. The potentials have no explicit long-range electrostatics. PET-MAD's energies favour large dipoles more than r²SCAN's do, so it probably exaggerates differences between layers. The slab's free faces can set its gap. The melt's height is fixed by an assumed volume for each oxide, which the added thickness mostly repeats.", "note": "This is one small glass. Its step scatters from glass to glass by 0.6 to 1.2 V, depending on the layer, so only the mean of many is a prediction. A state's shares are as the DFT code divides it among the atoms, and another division would give other shares.", "zero_of_the_shifts": "The blank only adds HfO₂ to HfO₂, which should shift nothing, yet its vacuum step lies 0.26 ± 0.05 V from that of the stack with no layer, for an unknown cause. So the zero of these shifts is unsure by about that much, and those from the blank were mostly more negative than the measured ones. This layer's mean shift is negative from the blank and positive from the stack with no layer, so the calculation doesn't show which way it moves a threshold.", "threshold_shift_of_all_cells_V": {"mean": -0.074, "standard_error": 0.081, "cells": 128, "mean_from_the_stack_with_no_layer": 0.19}, "r2SCAN": {"vacuum_step_hafnia_less_silica_eV": -1.394, "slab_gap_eV": 4.412, "highest_filled_state_shares": {"O": 0.94, "Si": 0.0, "Hf": 0.04, "Al": 0.01, "Y": 0.0}, "lowest_empty_state_shares": {"O": 0.39, "Si": 0.0, "Hf": 0.61, "Al": 0.0, "Y": 0.0}, "threshold_shift_V": -0.431, "largest_force_left_eV_per_angstrom": 0.099, "dopants": {"Al": {"effective_coordination_number": 4.21, "oxygen_bond_angstrom": 1.796, "share_of_its_oxygens_on_Si": 0.17, "share_of_its_oxygens_on_Hf": 0.83}, "Y": {"effective_coordination_number": 4.78, "oxygen_bond_angstrom": 2.24, "share_of_its_oxygens_on_Si": 0.18, "share_of_its_oxygens_on_Hf": 1.0}}, "Si_O_Si_bridges": 44, "oxygens_on_one_Si": 8, "O_O_bonds": 0}, "structure_from_the_learned_potentials": {"cell_angstrom": [10.5, 10.5, 29.0], "elements": "O Si O O O O O O Si Si O O O Si O O O Si O O Si O O O Si Si O Si Si Si Si O O O O O O Si Si O Si O Si O O O O O Si Si O O O Si O O O Si O O Si O Si O O Si Si O O O O O Hf O O O Hf O O O O O O O O O Hf O Hf O O O O O O O Hf O O O O O Hf O Hf O O O Hf O Hf Hf Hf O O O Hf O Hf Hf O O O Hf Hf O Hf O Hf O O Hf O O O Hf O Hf Hf Hf O Hf O O O Al O Y O O O O O O Al O Al Al Al Y O O O Al", "tags": "11000011000111110101000110110001100010001001010111000100100101010110100021211122221122221212212211122111121222221212111121122122212211111212211111111111111111111111", "positions_angstrom": [[8.091, 4.206, 12.515], [0.878, 1.035, 9.535], [7.84, 9.416, 5.906], [8.157, 5.403, 7.696], [1.144, 0.239, 6.153], [3.814, 4.537, 5.894], [7.098, 9.213, 10.484], [6.472, 1.039, 10.067], [5.002, 1.686, 6.428], [2.759, 5.348, 6.856], [5.724, 2.92, 5.683], [3.831, 1.082, 11.634], [4.449, 9.747, 9.996], [3.261, 10.23, 10.996], [5.578, 5.561, 12.811], [3.743, 7.405, 14.103], [7.448, 3.324, 9.204], [9.396, 4.858, 11.808], [1.737, 1.59, 8.275], [3.081, 9.221, 12.25], [8.158, 5.497, 6.068], [0.932, 2.723, 5.955], [3.029, 6.828, 6.275], [9.266, 4.873, 10.159], [8.196, 8.276, 11.157], [9.995, 9.21, 8.958], [9.611, 8.485, 10.364], [1.247, 2.829, 12.051], [6.322, 9.556, 6.472], [4.019, 7.942, 6.89], [8.679, 4.283, 8.746], [5.214, 5.828, 10.271], [7.437, 6.81, 11.153], [1.177, 5.092, 6.755], [6.14, 9.698, 8.09], [0.122, 8.522, 5.91], [0.256, 4.086, 12.235], [4.744, 5.787, 8.752], [5.435, 4.437, 6.137], [9.903, 0.354, 9.008], [5.88, 6.562, 11.546], [5.652, 0.36, 5.812], [0.051, 3.935, 6.533], [5.453, 2.726, 12.804], [9.838, 3.474, 7.928], [4.945, 3.124, 10.269], [8.956, 8.503, 7.946], [1.826, 10.424, 10.288], [9.597, 7.6, 13.465], [6.1, 2.428, 9.343], [4.578, 7.365, 8.327], [5.369, 8.294, 6.058], [9.338, 4.465, 5.579], [4.277, 8.603, 13.141], [8.583, 6.984, 5.668], [2.973, 9.179, 6.8], [0.71, 2.193, 10.633], [1.333, 9.26, 6.757], [5.412, 1.902, 7.974], [2.825, 3.363, 11.952], [9.041, 8.372, 6.324], [5.064, 9.668, 14.116], [1.845, 1.586, 6.655], [8.527, 8.608, 12.72], [5.596, 4.886, 7.699], [4.267, 2.618, 11.68], [6.012, 10.042, 9.652], [3.397, 1.702, 6.246], [9.707, 6.322, 12.471], [3.217, 5.222, 8.439], [0.969, 8.95, 8.313], [6.674, 5.241, 5.438], [6.479, 7.657, 23.135], [6.857, 9.566, 16.119], [10.435, 5.918, 23.509], [2.829, 9.325, 15.736], [7.633, 7.729, 16.424], [9.715, 1.165, 17.661], [2.377, 9.414, 23.556], [5.182, 9.406, 23.505], [2.696, 4.159, 21.732], [10.476, 4.17, 21.545], [8.811, 1.248, 14.476], [6.759, 0.829, 18.935], [2.378, 5.908, 23.55], [7.951, 0.66, 21.744], [6.477, 0.657, 23.132], [7.623, 9.411, 23.562], [4.602, 5.737, 14.866], [10.482, 0.661, 21.548], [7.644, 5.499, 16.646], [10.428, 2.422, 23.499], [2.701, 0.659, 21.741], [4.342, 9.331, 19.905], [5.232, 7.651, 21.547], [7.954, 7.664, 21.751], [2.371, 6.515, 17.803], [7.038, 2.392, 16.448], [2.17, 1.915, 16.266], [5.225, 4.156, 21.539], [2.371, 2.413, 23.551], [4.04, 7.681, 17.634], [0.15, 1.566, 15.035], [6.31, 5.85, 19.914], [4.872, 0.627, 19.204], [10.484, 7.675, 21.556], [8.93, 7.138, 14.91], [7.948, 4.165, 21.739], [3.816, 5.908, 22.022], [7.619, 2.41, 23.55], [9.066, 5.914, 22.035], [1.228, 4.163, 23.128], [4.749, 8.968, 16.093], [5.231, 0.653, 21.544], [1.196, 7.121, 16.288], [5.181, 5.902, 23.501], [5.14, 7.514, 19.408], [1.789, 10.357, 18.42], [7.9, 5.711, 18.7], [8.082, 2.098, 18.229], [5.176, 2.409, 23.498], [1.261, 7.214, 19.131], [1.551, 4.61, 17.816], [1.234, 7.664, 23.139], [1.228, 0.663, 23.133], [4.928, 4.692, 17.327], [3.817, 9.41, 22.027], [7.624, 5.907, 23.56], [9.061, 2.414, 22.025], [3.778, 5.919, 19.696], [10.433, 9.422, 23.52], [3.812, 2.41, 22.021], [4.228, 2.463, 19.757], [6.904, 3.808, 18.601], [6.78, 7.661, 18.282], [0.246, 3.914, 19.467], [0.332, 3.61, 15.538], [6.474, 4.158, 23.127], [0.25, 0.6, 19.31], [9.07, 9.414, 22.039], [2.702, 7.662, 21.744], [5.04, 4.289, 19.335], [1.297, 2.349, 19.548], [9.359, 4.196, 18.023], [5.279, 7.961, 12.035], [2.354, 0.237, 16.809], [0.664, 10.278, 15.793], [9.994, 5.506, 16.237], [5.802, 7.174, 15.683], [4.342, 0.157, 17.28], [9.227, 2.448, 19.938], [0.501, 8.258, 13.802], [1.066, 1.81, 13.291], [9.226, 7.199, 17.786], [10.138, 7.673, 19.539], [9.419, 5.995, 19.986], [1.968, 3.641, 16.29], [6.468, 4.085, 16.606], [1.235, 8.653, 15.318], [6.854, 0.87, 14.86], [6.071, 4.289, 14.869], [9.641, 9.354, 19.838], [2.988, 4.856, 15.51], [6.513, 4.077, 13.167]]}, "structure_after_r2SCAN": {"cell_angstrom": [10.5, 10.5, 29.0], "elements": "O Si O O O O O O Si Si O O O Si O O O Si O O Si O O O Si Si O Si Si Si Si O O O O O O Si Si O Si O Si O O O O O Si Si O O O Si O O O Si O O Si O Si O O Si Si O O O O O Hf O O O Hf O O O O O O O O O Hf O Hf O O O O O O O Hf O O O O O Hf O Hf O O O Hf O Hf Hf Hf O O O Hf O Hf Hf O O O Hf Hf O Hf O Hf O O Hf O O O Hf O Hf Hf Hf O Hf O O O Al O Y O O O O O O Al O Al Al Al Y O O O Al", "tags": "11000011000111110101000110110001100010001001010111000100100101010110100021211122221122221212212211122111121222221212111121122122212211111212211111111111111111111111", "positions_angstrom": [[8.137, 4.217, 12.436], [0.873, 1.041, 9.533], [7.84, 9.416, 5.906], [8.157, 5.403, 7.696], [1.144, 0.239, 6.153], [3.814, 4.537, 5.894], [7.119, 9.245, 10.477], [6.47, 1.053, 10.074], [5.002, 1.686, 6.428], [2.759, 5.348, 6.856], [5.724, 2.92, 5.683], [3.814, 1.102, 11.612], [4.446, 9.774, 9.979], [3.255, 10.242, 10.984], [5.631, 5.587, 12.775], [3.919, 7.452, 14.123], [7.448, 3.324, 9.204], [9.453, 4.868, 11.753], [1.737, 1.59, 8.275], [3.103, 9.225, 12.236], [8.158, 5.497, 6.068], [0.932, 2.723, 5.955], [3.029, 6.828, 6.275], [9.308, 4.884, 10.118], [8.21, 8.287, 11.126], [9.995, 9.21, 8.958], [9.633, 8.471, 10.351], [1.274, 2.838, 12.02], [6.322, 9.556, 6.472], [4.019, 7.942, 6.89], [8.679, 4.283, 8.746], [5.254, 5.784, 10.25], [7.46, 6.822, 11.1], [1.177, 5.092, 6.755], [6.14, 9.698, 8.09], [0.122, 8.522, 5.91], [0.29, 4.097, 12.229], [4.744, 5.787, 8.752], [5.435, 4.437, 6.137], [9.903, 0.354, 9.008], [5.91, 6.559, 11.494], [5.652, 0.36, 5.812], [0.051, 3.935, 6.533], [5.485, 2.735, 12.707], [9.838, 3.474, 7.928], [4.919, 3.133, 10.213], [8.956, 8.503, 7.946], [1.815, 10.427, 10.287], [9.716, 7.634, 13.334], [6.098, 2.433, 9.332], [4.578, 7.365, 8.327], [5.369, 8.294, 6.058], [9.338, 4.465, 5.579], [4.348, 8.61, 13.055], [8.583, 6.984, 5.668], [2.973, 9.179, 6.8], [0.716, 2.22, 10.604], [1.333, 9.26, 6.757], [5.412, 1.902, 7.974], [2.839, 3.402, 11.908], [9.041, 8.372, 6.324], [5.214, 9.7, 13.925], [1.845, 1.586, 6.655], [8.571, 8.623, 12.679], [5.596, 4.886, 7.699], [4.259, 2.634, 11.63], [6.012, 10.056, 9.649], [3.397, 1.702, 6.246], [9.761, 6.352, 12.351], [3.217, 5.222, 8.439], [0.969, 8.95, 8.313], [6.674, 5.241, 5.438], [6.634, 7.606, 22.882], [6.994, 9.607, 15.947], [10.59, 5.868, 23.255], [2.986, 9.37, 15.506], [7.811, 7.795, 16.263], [9.904, 1.197, 17.359], [2.532, 9.364, 23.302], [5.337, 9.355, 23.251], [2.85, 4.108, 21.478], [10.631, 4.12, 21.292], [8.925, 1.136, 14.305], [6.937, 0.79, 18.686], [2.532, 5.858, 23.296], [8.106, 0.61, 21.491], [6.632, 0.607, 22.878], [7.778, 9.36, 23.308], [4.767, 5.731, 14.897], [10.637, 0.611, 21.295], [7.822, 5.5, 16.438], [10.582, 2.371, 23.246], [2.856, 0.609, 21.487], [4.507, 9.287, 19.65], [5.387, 7.601, 21.293], [8.109, 7.614, 21.497], [2.513, 6.464, 17.547], [7.21, 2.382, 16.204], [2.324, 1.91, 16.109], [5.38, 4.106, 21.285], [2.526, 2.363, 23.297], [4.192, 7.614, 17.364], [0.206, 1.52, 14.974], [6.455, 5.803, 19.683], [5.056, 0.596, 18.986], [10.639, 7.625, 21.302], [9.12, 7.171, 14.794], [8.103, 4.115, 21.485], [3.97, 5.858, 21.768], [7.773, 2.36, 23.297], [9.221, 5.864, 21.781], [1.383, 4.112, 22.875], [4.898, 8.957, 15.888], [5.386, 0.602, 21.29], [1.335, 7.137, 16.076], [5.335, 5.851, 23.247], [5.279, 7.473, 19.162], [1.938, 10.32, 18.21], [8.057, 5.695, 18.48], [8.24, 2.075, 17.967], [5.331, 2.359, 23.244], [1.434, 7.172, 18.898], [1.645, 4.58, 17.635], [1.388, 7.614, 22.885], [1.383, 0.612, 22.88], [5.116, 4.792, 17.068], [3.972, 9.359, 21.774], [7.778, 5.857, 23.306], [9.216, 2.364, 21.772], [3.924, 5.868, 19.446], [10.588, 9.372, 23.266], [3.967, 2.36, 21.767], [4.397, 2.43, 19.502], [7.025, 3.773, 18.337], [6.941, 7.655, 18.102], [0.38, 3.872, 19.228], [0.428, 3.579, 15.392], [6.628, 4.108, 22.873], [0.397, 0.57, 19.062], [9.225, 9.364, 21.786], [2.857, 7.611, 21.49], [5.191, 4.263, 19.098], [1.432, 2.306, 19.334], [9.47, 4.153, 17.806], [5.265, 7.952, 11.901], [2.512, 0.231, 16.606], [0.798, 10.236, 15.64], [10.141, 5.505, 16.045], [6.04, 7.21, 15.512], [4.493, 0.146, 17.074], [9.365, 2.38, 19.683], [0.636, 8.284, 13.594], [1.133, 1.788, 13.228], [9.391, 7.184, 17.614], [10.313, 7.633, 19.292], [9.595, 5.938, 19.745], [2.065, 3.617, 16.108], [6.664, 4.071, 16.426], [1.399, 8.654, 15.107], [6.943, 0.848, 14.616], [6.165, 4.259, 14.738], [9.8, 9.316, 19.587], [3.052, 4.918, 15.438], [6.547, 4.083, 13.042]]}, "run_times": ["melt and quench of 2 cells with the learned potential PET-MAD, 64 runs (164 atoms): 2,008 to 5,995 s each on 4 vCPUs (AMD EPYC, Intel Xeon).", "r²SCAN relaxation, 128 runs (164 atoms): 88 to 833 s each on 16 vCPUs (AMD EPYC, Intel Xeon).", "HSE06 single point, 4 runs (164 atoms): 411 to 614 s each on 16 vCPUs (AMD EPYC)."]}